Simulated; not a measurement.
{"formula": "TiAl3", "space_group": "I4/mmm", "property": "phonon-limited electrical resistivity", "method": {"name": "Harmonic phonons and their coupling to the electrons by linear response in r²SCAN, without spin–orbit coupling, and then the Boltzmann equation, whose result our own script scales to the converged plasma energy", "program": "dft", "known_error": "In our tests it gave 0.35 to 1.6 times the measured resistivities of 37 compounds, and typically 0.85 times."}, "notes": ["The mesh of phonons stands for a supercell 12 Å wide. The electrons' smearing of 0.4 eV, with which the phonons were calculated, can hide a weak charge-density wave. For the sums over the Fermi surface, the phonons and their coupling were interpolated onto a much denser mesh.", "The resistivity that is given without an axis is the inverse of the conductivity's mean over directions, the mean free path is a mean too, and the plasma energy a root mean square.", "In our tests on 20 superconductors, λ in r²SCAN was typically 1.5 times the value inferred from experiment.", "The remaining notes are on the crystal's structure and ground state.", "A crystal with this formula and space group has been made, but this one began from another, predicted structure, and needn't have the same arrangement of atoms."], "caution": "Some of these results are doubtful; see the notes after them.", "values": {"resistivity_300K_microohm_cm": 11, "resistivity_by_axis_300K_microohm_cm": {"a": 9.0, "c": 18}, "resistivity_rise_300K_percent_per_K": 0.42, "resistivity_77K_microohm_cm": 0.7, "resistivity_of_8nm_wire_along_best_of_three_axes_300K_microohm_cm": 28, "current_weighted_mean_free_path_300K_nm": 18, "drude_lifetime_300K_fs": 29, "electronic_thermal_conductivity_by_wiedemann_franz_300K_W_per_m_K": 68, "plasma_energy_eV": 4.0, "plasma_energy_by_axis_eV": {"a": 4.3, "c": 3.1}, "root_mean_square_fermi_speed_1e6_m_per_s": 0.54, "states_of_both_spins_at_fermi_level_per_eV_per_atom": 0.31, "electron_phonon_coupling_lambda": 0.15, "transport_electron_phonon_coupling": 0.17, "phonon_energy_below_which_half_of_the_transport_coupling_lies_meV": 32, "phonon_energy_below_which_half_of_the_resistivity_at_77K_lies_meV": 27}, "measured": ["Measured on TiAl3 (phase not stated): resistivity 16.5 μΩ cm (fused sample)."], "structure": {"cell": {"a": 3.876, "c": 16.557}, "sites": [["Ti", "4e", 0, 0, 0.1192], ["Al", "4c", 0, 0.5, 0], ["Al", "4d", 0, 0.5, 0.25], ["Al", "4e", 0, 0, 0.375]], "relaxed_in": "r²SCAN", "starting_structure": "a calculated one from the Alexandria database"}, "ground_state": {"method": "r²SCAN", "program": "dft", "energy_above_hull_meV_per_atom": 0, "magnetic_order": "none"}, "notes_on_the_results": {"notes": ["In μΩ cm, the resistivity is 1207 times the transport coupling, λ_tr, over the square of the plasma energy in eV, times 0.87 for how fully 300 K excites the phonons, and times 0.93 for the rest: the current favours the states that scatter least, and the bands change within kT of the Fermi level. The rise with temperature and the value at 77 K are by Ziman's formula, which at 77 K lay 10 to 80% above the full Boltzmann equation in our tests.", "The wire is a square one along a, the best of three directions at right angles, whose walls scatter every electron diffusely. Wires in other directions may differ: in our two tests on cubic metals, they gave up to 7% more in NiAl, and about twice as much in ReO₃.", "The mean free path isn't scaled to the converged plasma energy, and its convergence with the mesh for the Fermi surface wasn't checked. With an eighth of the points on the mesh for the Fermi surface, the resistivity comes out within 1%, and the wire's differs by under 1%. The full mesh's density of states is within 3% of the converged one. The phonons' own mesh wasn't refined. The phonons were calculated directly at none of the wavevectors that would double the primitive cell, so an instability there could be missed."]}, "run_times": {"this_property": ["r²SCAN single point, 2 runs (8 atoms): 5 s (72 k-points) and 8 s (675 k-points) on 4 vCPUs.", "r²SCAN relaxation (8 atoms, 400 k-points, 2 steps): 9 s on 4 vCPUs (Intel Xeon).", "r²SCAN DFPT electron–phonon coupling with its ground state, Boltzmann resistivity and Eliashberg equations (8 atoms, 243 k-points, 9-point q-mesh, 9,000-point fine k- and q-mesh): 20 min on 16 vCPUs (AMD EPYC).", "Together these used 5.3 vCPU-hours."]}}